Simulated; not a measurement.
{"formula": "Tl2Ag2SnTe4", "space_group": "Fmm2", "property": "spin–orbit splittings at the band edges", "method": {"name": "r²SCAN with spin–orbit coupling", "program": "dft", "known_error": "In our tests on 11 semiconductors with no atom heavier than tellurium, r²SCAN's split-off energies were typically 5% under the measured ones (in Carrier and Wei, arXiv:cond-mat/0403409), while its gaps are usually too narrow, and its spin splittings have had only one test against measurement (Sakano et al., arXiv:1205.3005)."}, "notes": ["The bands, and so the gap, were made self-consistent with spin–orbit coupling, with no atom moved.", "Coordinates of k are in the reciprocal axes of the conventional cell.", "The remaining notes are on the crystal's structure and ground state.", "r²SCAN+rVV10 puts Cu's and Ag's filled d levels too high, so such a compound's gap is typically 0.6 to 1.1 eV too narrow, and can close."], "caution": "Some of these results are doubtful; see the notes after them.", "values": {"r²SCAN_gap_without_the_coupling_eV": 0.52, "r²SCAN_gap_with_the_coupling_eV": 0.43, "valence_top_at": "near k = (0.96, 1, 0)", "conduction_bottom_at": "near k = (0.97, 0.01, 0.24)", "valence_spin_splitting_meV": 13, "valence_spin_splitting_coefficient_α_eV_Å": 0.3, "conduction_spin_splitting_meV": 14}, "structure": {"cell": {"a": 11.859, "b": 12.409, "c": 7.504}, "sites": [["Tl", "8b", 0.25, 0.25, 0], ["Ag", "8c", 0, 0.1136, 0.099], ["Sn", "4a", 0, 0, 0.5185], ["Te", "8c", 0, 0.1759, 0.7465], ["Te", "8d", 0.1819, 0, 0.2827]], "relaxed_in": "r²SCAN+rVV10", "starting_structure": "a calculated one, made by putting other elements into a structure from the Materials Project or the Crystallography Open Database and relaxing it with the learned potential PET-OMat"}, "ground_state": {"method": "r²SCAN+rVV10", "program": "dft", "energy_above_hull_meV_per_atom": 5, "magnetic_order": "none"}, "notes_on_the_results": {"notes": ["r²SCAN's gap with the coupling, 0.43 eV, is well under HSE06's with spin–orbit coupling, 0.76, which can make the spin splittings many times too large.", "Without the coupling, neither edge is a threefold level that lies clear of the other bands, so no split-off energy is given.", "Spins at the valence edge: the band's two branches lie 13 meV apart. The edge lies 0.022 Å⁻¹ from the zone-boundary point k = (1, 1, 0), where time reversal makes them meet, and 4.2 meV higher than the band there. Near that point they part by 2αk, with a linear coefficient α of 0.30 eV Å along [1 0 0], 0.15 along [0 1 0], and next to nothing at right angles to both. The spins mix Rashba's pattern with Dresselhaus's. Their component along any one axis makes up at most 88% of their squared length, with each direction of k weighted by its splitting squared. But the spin–orbit field that splits the branches keeps less to one axis than the spins do, since they follow it more fully along some axes than along others. The field's share, which is the largest α² over the sum of α² along α's three principal axes, is 81%, and counts as the overall share. Rashba's pattern makes up 17% of the spins' squared length, with the same weights.", "Spins at the conduction edge: the band's two branches lie 14 meV apart. The edge is a valley away from the k-points at which time reversal makes them meet, so it has no linear coefficient. Of such points the band comes nearest to the edge at the zone-boundary point k = (1, 1, 0), 252 meV higher, near which its branches part by 2αk, with α of 1.12 eV Å along [1 0 0], 0.14 along [0 1 0], and next to nothing at right angles to both."]}, "run_times": {"this_property": ["r²SCAN single point, 2 runs (9 atoms): 14 s (32 k-points) and 37 s (189 k-points) on 4 vCPUs (Intel Xeon).", "r²SCAN single point with band energies (9 atoms, 105 k-points, bands at 97 k-points): 8 s on 16 vCPUs (AMD EPYC).", "r²SCAN single point with band energies, 2 runs (9 atoms, 105 k-points): 34 s (bands at 17 k-points) and 40 s (bands at 37 k-points) on 4 vCPUs (Intel Xeon).", "r²SCAN+SOC single point with band energies (9 atoms, 4×4×4 k-mesh, with a search for the band edges over many further k-points): 58 s on 16 vCPUs (Intel Xeon).", "Together these used 26 vCPU-minutes."]}}